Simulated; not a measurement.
{"formula": "Cu2MnPaO6", "space_group": "P1", "property": "band gap", "method": {"name": "HSE06, without phonons or spin–orbit coupling, but for the values that name the coupling", "program": "dft", "known_error": "In our tests on 44 magnetic insulators of 3d metals, HSE06 missed the measured gap, mostly an edge of absorption, by 0.7 eV on average, and was usually too wide."}, "notes": ["Whether the gap is direct is judged in the zone of the magnetic cell, which is twice as large as the crystal's primitive cell and folds its bands.", "Excitations within a partly filled d shell can absorb light far below this gap.", "That is with the moments along c, and is only an estimate, since a magnet's band edges may be other states in the two methods.", "The remaining notes are on the crystal's structure and ground state.", "Few compounds of Pa have been made, so a missing competing phase is likelier than usual.", "r²SCAN binds monovalent Cu in oxides too weakly against divalent Cu and the metal, by about 0.1 eV for each Cu atom in our test against measurement. So it makes Cu₂O unstable against CuO and Cu, though the real one is stable.", "r²SCAN+U can choose the wrong magnetic order, or give one to a crystal that really has none."], "values": {"band_gap_eV": 2.96, "gap_type": "indirect", "least_direct_gap_eV": 3.06, "band_gap_with_spin_orbit_eV": 2.94, "sizes_of_the_largest_moments_within_atomic_spheres_μB": {"Mn": 3.31, "Cu": 0.73, "O": 0.1}}, "structure": {"cell": {"a": 5.216, "b": 5.232, "c": 5.559, "alpha": 61.87, "beta": 86.43, "gamma": 62.7}, "sites": [["Cu", "1a", 0, 0, 0], ["Cu", "1a", 0.4703, 0.0252, 0.4997], ["Mn", "1a", 0.1958, 0.6027, 0.5994], ["Pa", "1a", 0.6933, 0.6029, 0.1034], ["O", "1a", 0.0929, 0.5354, 0.3031], ["O", "1a", 0.2759, 0.7991, 0.7954], ["O", "1a", 0.4068, 0.7944, 0.3469], ["O", "1a", 0.5877, 0.096, 0.7836], ["O", "1a", 0.764, 0.1125, 0.2831], ["O", "1a", 0.961, 0.4427, 0.8311]], "relaxed_in": "r²SCAN+U (U = 1.7 eV on Mn)", "starting_structure": "a calculated one from the Alexandria database"}, "ground_state": {"method": "r²SCAN+U", "program": "dft", "energy_above_hull_meV_per_atom": 133, "band_gap_eV": 0.85, "band_gap_with_spin_orbit_eV": 0.82, "magnetic_order": "antiferromagnetic"}, "notes_on_the_results": {"notes": ["The gap with spin–orbit coupling is HSE06's, less the 0.02 eV that the coupling takes from the gap in r²SCAN+U on this structure."]}, "run_times": {"this_property": ["HSE06 single point with band energies (20 atoms, 36 k-points, bands at 9 k-points, spin-polarised): 10 min on 16 vCPUs (Intel Xeon)."]}}